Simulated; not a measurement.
{"series": "CHCHCHCHCHO* + O* → CHCHCHCHCO* + OH*, on the clean faces of conductors", "what_changes": "the face", "about": "These values are gathered from the members' own records, and the series may have further members that aren't given here. A pair of members is compared in the methods that have both. The methods disagree on it if two put it in opposite orders, each by more than any stated margin, and it's otherwise too close to tell if one is within that margin. Signs are counted likewise. A percentage is null where the mean size is within the margin. Agreement between methods doesn't show that they're right.", "quantities": [{"quantity": "the reaction's energy, in eV", "methods_and_checks": ["Plane-wave PAW DFT. rev-vdW-DF2 made the structures and vibrations, from starts that learned potentials proposed, and r²SCAN+rVV10, optB88-vdW and RPBE are single points on those structures. optB88-vdW is close kin to rev-vdW-DF2, so their agreement shows little, and RPBE has no dispersion, so it binds large fragments too weakly. A star marks what is adsorbed. Each fragment is alone in its cell on a clean face, where a film that grows is crowded and rough. Energies are electronic, with no zero-point energy unless they say so. Against 9 binding energies of H, O and small molecules on Ru, Rh and Ir, derived from measurements, the mean absolute error was 0.33 eV (29% of the mean size) in rev-vdW-DF2, 0.49 (43%) in r²SCAN+rVV10, 0.33 (29%) in optB88-vdW and 0.29 (25%) in RPBE. In rev-vdW-DF2, all of them were too strong. RPBE's error is mostly that of NH₃ and two alkanes, which it binds too weakly or not at all. In rev-vdW-DF2, 7 differences between them of over 0.2 eV (0.61 on average) were 25% off, and 100% had the right sign. So rev-vdW-DF2 missed our pass mark (0.2 eV and 25%, with differences under 50% off and 85% right in sign). Trends between faces are barely tested. No measured case had a halogen, a precursor or a large ligand, or was on Mo or a compound."], "members": [{"member": "Co(0001)", "rev-vdW-DF2": 0.11, "r²SCAN+rVV10": 0.17, "optB88-vdW": 0.11, "RPBE": 0.09}, {"member": "Pt(111)", "rev-vdW-DF2": -0.5, "r²SCAN+rVV10": -0.49, "optB88-vdW": -0.42, "RPBE": -0.48}, {"member": "Rh(111)", "rev-vdW-DF2": -0.15, "r²SCAN+rVV10": -0.18, "optB88-vdW": -0.1, "RPBE": -0.16}], "agreement": {"margin": 0.05, "all methods but RPBE": {"on_each_member's_sign": {"agree": 3, "disagree": 0}, "on_each_pair's_order": {"agree": 3, "disagree": 0}}, "all methods": {"on_each_member's_sign": {"agree": 3, "disagree": 0}, "on_each_pair's_order": {"agree": 3, "disagree": 0}}, "r²SCAN+rVV10 against rev-vdW-DF2": {"on_each_member's_sign": {"agree": 3, "disagree": 0}, "on_each_pair's_order": {"agree": 3, "disagree": 0}, "mean_difference": 0.0133, "mean_absolute_difference_as_percent_of_the_mean_size": 13.2, "mean_absolute_difference_in_changes_between_members_as_percent_of_their_mean_size": 14.8}, "optB88-vdW against rev-vdW-DF2": {"on_each_member's_sign": {"agree": 3, "disagree": 0}, "on_each_pair's_order": {"agree": 3, "disagree": 0}, "mean_difference": 0.0433, "mean_absolute_difference_as_percent_of_the_mean_size": 17.1, "mean_absolute_difference_in_changes_between_members_as_percent_of_their_mean_size": 13.1}, "RPBE against rev-vdW-DF2": {"on_each_member's_sign": {"agree": 3, "disagree": 0}, "on_each_pair's_order": {"agree": 3, "disagree": 0}, "mean_difference": -0.00333, "mean_absolute_difference_as_percent_of_the_mean_size": 6.6, "mean_absolute_difference_in_changes_between_members_as_percent_of_their_mean_size": 6.6}}}, {"quantity": "the barrier, as the rise from the reactants to the highest of them, the top and the products, in eV", "methods_and_checks": ["Plane-wave PAW DFT. rev-vdW-DF2 made the structures and vibrations, from starts that learned potentials proposed, and r²SCAN+rVV10, optB88-vdW and RPBE are single points on those structures. optB88-vdW is close kin to rev-vdW-DF2, so their agreement shows little, and RPBE has no dispersion, so it binds large fragments too weakly. A star marks what is adsorbed. Each fragment is alone in its cell on a clean face, where a film that grows is crowded and rough. Energies are electronic, with no zero-point energy unless they say so. Against 15 barriers of small molecules on Ru, Rh, Ir and NiAl, derived from measurements (three are those of functionals that match molecular beams, one of them RPBE), the mean absolute error was 0.41 eV (46% of the mean size) in rev-vdW-DF2, 0.50 (55%) in r²SCAN+rVV10, 0.35 (39%) in optB88-vdW and 0.16 (18%) in RPBE. On average rev-vdW-DF2 put the 7 from the gas 0.56 eV (77%) too low, the 5 splittings on the surface 0.29 eV (31%) too low and the 3 recombinations 0.28 eV (22%) too high. In rev-vdW-DF2, 29 differences between them of over 0.2 eV (0.87 on average) were 58% off, and 86% had the right sign. So rev-vdW-DF2 missed our pass mark (0.2 eV and 25%, with differences under 50% off and 85% right in sign). RPBE met it. Trends between faces are barely tested. No measured case had a halogen, a precursor or a large ligand, or was on Mo or a silicide."], "members": [{"member": "Co(0001)", "note": "The top changes the cell's moment by -2.1 μB in rev-vdW-DF2, but by +0.4 in r²SCAN+rVV10, so their magnetic states may differ.", "rev-vdW-DF2": 1.12, "r²SCAN+rVV10": 1.23, "optB88-vdW": 1.17, "RPBE": 1.15}, {"member": "Pt(111)", "rev-vdW-DF2": 1.2, "r²SCAN+rVV10": 1.38, "optB88-vdW": 1.25, "RPBE": 1.23}, {"member": "Rh(111)", "r²SCAN+rVV10": 1.8, "optB88-vdW": 1.77, "RPBE": 1.75}]}]}